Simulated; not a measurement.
{"formula": "IrCu8", "space_group": "I4/mmm", "property": "Mössbauer parameters", "of": {"nucleus": "193Ir"}, "method": {"name": "r²SCAN", "program": "dft", "known_error": "These runs use's own PAW data, which differ from the ground state's."}, "notes": ["Spin–orbit coupling is left out, which can move the gradients at and beside Ir. In our tests it moved some heavy elements' by next to nothing, and Bi's in Bi₂Se₃ by over half."], "values": {"sites": {"Ir": {"isomer_shift_mm_per_s": -0.14, "quadrupole_splitting_mm_per_s": 0.56, "Vzz_1e21_V_per_m2": 3.65, "asymmetry": 0, "Vzz_axis": "along c"}}}, "structure": {"cell": {"a": 7.621, "c": 3.664}, "sites": [["Ir", "2a", 0, 0, 0], ["Cu", "8h", 0.3308, 0.3308, 0], ["Cu", "8i", 0.3364, 0, 0]], "relaxed_in": "r²SCAN", "starting_structure": "a calculated one from the Alexandria database"}, "ground_state": {"method": "r²SCAN", "program": "dft", "energy_above_hull_meV_per_atom": 43, "magnetic_order": "none"}, "notes_on_the_results": {"notes": ["The parameters are for atoms at rest. Velocities are for the γ ray of 73 keV. The splitting has the sign of eQVzz, for the ground level's tabulated quadrupole moment Q of +751 mb (Stone, IAEA, INDC(NDS)-0833, 2021).", "At Ir, a coarser mesh of k-points changes the quadrupole splitting by 0.06 mm/s.", "By Löwdin's projections in the DFT code, Ir's d orbitals hold 8.43 electrons, and dxy + dx²−y² − (dxz + dyz)/2 − dz² is +0.02, with z along the axis of Vzz. These counts move charge from anions to cations, so they compare only between sites with like neighbours, and to about 0.03 electron. A positive imbalance makes Vzz more positive, but uneven p orbitals, which aren't counted, often outweigh it.", "The isomer shift is against Ir metal, from the density at the nucleus by a straight line that is fitted to the measured shifts of 7 sites. So few sites make the known error itself unsure, and five of them are complex ions, which we calculated in salts of our own choice."]}, "run_times": {"this_property": ["r²SCAN single point with electric field gradients (9 atoms, 3,993 k-points): 71 s on 4 vCPUs (Intel Xeon).", "r²SCAN single point with electric field gradients on a coarser k-mesh as a check (9 atoms, 2,187 k-points): 1.9 min on 4 vCPUs (Intel Xeon).", "r²SCAN single point (9 atoms, 1,029 k-points): 54 s on 4 vCPUs (Intel Xeon).", "Together these used 16 vCPU-minutes."]}}